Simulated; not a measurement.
{"formula": "Rb2AgVS4", "space_group": "Fddd", "property": "effective masses", "method": {"name": "r²SCAN+rVV10 without spin–orbit coupling or phonons, as the bare bands' conductivity masses, averaged over each edge's carriers at 300 K", "program": "The DFT code and BoltzTraP2 26.3.1"}, "notes": ["A carrier's mass is the harmonic mean over directions.", "The distance to the next band is the least at one k-point, among the states within 0.1 eV of the edge.", "Coordinates of k are in the reciprocal axes of the conventional cell.", "The remaining notes are on the crystal's structure and ground state.", "r²SCAN+rVV10 puts Cu's and Ag's filled d levels too high, so such a compound's gap is typically 0.6 to 1.1 eV too narrow, and can close."], "caution": "Some of these results are doubtful; see the notes after them.", "values": {"electron_mass_mₑ": 5.2, "electron_masses_by_direction_mₑ": {"along a": 4.1, "along b": 4.5, "along c": 8.4}, "electron_density_of_states_mass_mₑ": 5.5, "effective_density_of_conduction_states_at_300_K_per_cm3": 3.2e+20, "conduction_bottom_at": "Γ", "distance_to_the_next_conduction_band_eV": 0.0, "hole_mass_mₑ": 1.5, "hole_masses_by_direction_mₑ": {"along a": 0.78, "along b": 2.0, "along c": 5.0}, "hole_density_of_states_mass_mₑ": 2.8, "effective_density_of_valence_states_at_300_K_per_cm3": 1.2e+20, "valence_top_at": "near k = (0.49, 0, 0.01)", "distance_to_the_next_valence_band_eV": 0.0}, "structure": {"origin_choice": 2, "cell": {"a": 5.784, "b": 13.261, "c": 22.892}, "sites": [["Rb", "16g", 0.125, 0.125, 0.4439], ["Ag", "8a", 0.125, 0.125, 0.125], ["V", "8b", 0.125, 0.125, 0.625], ["S", "32h", 0.0796, 0.2773, 0.9309]], "relaxed_in": "r²SCAN+rVV10", "starting_structure": "a measured one from the Crystallography Open Database"}, "ground_state": {"method": "r²SCAN+rVV10", "program": "dft", "energy_above_hull_meV_per_atom": 0, "magnetic_order": "none"}, "notes_on_the_results": {"on_the_method": {"known_error": "We have no test on bands as narrow as its electrons', whose masses depend strongly on the functional, and whose real carriers often hop as small polarons, while in our tests the holes' masses of nine semiconductors were 13% off HSE06's."}}, "run_times": {"this_property": ["r²SCAN+rVV10 single point with band energies, 5 runs (16 atoms, 20 k-points): from 9 s (bands at 42 k-points) to 34 s (bands at 320 k-points) on 16 vCPUs (AMD EPYC), summing to 1.8 min.", "r²SCAN+rVV10 single point with band energies (16 atoms, 20 k-points, bands at 1 k-point): 12 s on 4 vCPUs (AMD EPYC).", "BoltzTraP2, band interpolation and Boltzmann transport (16 atoms, 11 bands, 485 irreducible k-points): 6 s on 4 vCPUs (AMD EPYC).", "Together these used 30 vCPU-minutes."]}}